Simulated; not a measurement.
{"formula": "SrPd2InGa2", "space_group": "P-3m1", "property": "relaxed structure and formation energy", "method": {"name": "r²SCAN", "program": "dft", "known_error": "On alloys and other crystals with few anions or none in our tests, it missed measured formation enthalpies by 0.05 eV per atom and volumes by 1.5% on average. Its competing phases and elements may have used any of our builds. Put on one zero, their energies agreed within 0.13 meV per atom in nine of ten, but about one magnetic run in fifty ended in another state."}, "notes": ["A learned potential took the relaxation's first steps, and DFT finished it. No distortion of lower symmetry was looked for, except any that an order of spins or orbitals brings, so the crystal may be unstable against one.", "The hull is built from a list of measured and predicted phases of these elements, in the same method. Most of those were relaxed by a learned potential and then loosely by DFT, which in a few left the potential's cell as it was.", "In our tests the cohesive energies of 22 transition metals missed by 0.4 eV per atom on average, and a compound carries its elements' errors in proportion.", "The states at the Fermi level are averaged over about 0.1 eV.", "Our list of phases has no other structure of this formula, so none was compared."], "structure": {"cell": {"a": 4.416, "c": 7.441}, "sites": [["Sr", "1a", 0, 0, 0], ["Pd", "2d", "1/3", "2/3", 0.3403], ["In", "1b", 0, 0, 0.5], ["Ga", "2d", "1/3", "2/3", 0.7128]], "relaxed_in": "r²SCAN", "before_relaxation": {"source": "a calculated one from the Alexandria database", "space_group": "P-3m1", "cell": {"a": 4.46, "c": 7.442}, "sites": [["Sr", "1a", 0, 0, 0], ["Pd", "2d", "1/3", "2/3", 0.3395], ["In", "1b", 0, 0, 0.5], ["Ga", "2d", "1/3", "2/3", 0.718]]}}, "values": {"formation_energy_eV_per_atom": -0.64, "energy_above_hull_meV_per_atom": 60, "cohesive_energy_eV_per_atom": 3.65, "band_gap_eV": 0.0, "states_at_fermi_level_per_eV_per_atom": 0.28, "unenhanced_sommerfeld_coefficient_mJ_per_K2_per_mol_of_atoms": 0.67, "density_g_per_cm3": 7.33, "volume_Å3_per_atom": 20.95, "magnetic_order": "none", "dimensions_of_bonding": 3, "is_polar": false, "nearest_neighbours_Å": {"Pd–Ga": 2.58, "Pd–In": 2.81, "Sr–Ga": 3.33}, "neighbours": {"Sr": "6 Ga at 3.33 Å, 6 Pd at 3.59 Å and 2 In at 3.72 Å", "Pd": "4 Ga (3 at 2.58 and 1 at 2.77 Å), 3 In at 2.81 Å, 3 Pd at 3.49 Å and 3 Sr at 3.59 Å", "In": "6 Pd at 2.81 Å, 6 Ga at 3.00 Å and 2 Sr at 3.72 Å", "Ga": "4 Pd (3 at 2.58 and 1 at 2.77 Å), 3 In at 3.00 Å and 3 Sr at 3.33 Å"}, "lowest_mixture_of_other_formulas": [{"formula": "SrPd3Ga2", "space_group": "P6/mmm", "share_of_atoms": 0.333, "formation_energy_eV_per_atom": -0.812, "structure_is_from": "OQMD"}, {"formula": "PdGa", "space_group": "P2_13", "share_of_atoms": 0.278, "formation_energy_eV_per_atom": -0.656, "structure_is_from": "the Materials Project"}, {"formula": "SrIn2", "space_group": "P6_3/mmc", "share_of_atoms": 0.25, "formation_energy_eV_per_atom": -0.621, "structure_is_from": "the Materials Project"}, {"formula": "SrPdGa3", "space_group": "Cmcm", "share_of_atoms": 0.139, "formation_energy_eV_per_atom": -0.659, "structure_is_from": "the Materials Project"}], "energy_above_that_mixture_meV_per_atom": 60}, "notes_on_the_results": {"notes": ["The formation energy is relative to fcc Sr (ferromagnetic in r²SCAN, unlike the real metal; the moments lower that metal by about 8 meV per Sr atom), fcc Pd (ferromagnetic in r²SCAN, unlike the real metal; the moments lower that metal by about 10 meV per Pd atom), tetragonal In and α-Ga.", "No lower state came from starting with parallel spins."]}, "run_times": {"relaxation_and_ground_state": ["The learned potential PET-MAD, first guess at the structure, which DFT may not use (6 atoms): 17 s on 4 vCPUs (AMD EPYC).", "r²SCAN single point, 5 runs (6 atoms): from 6 s (288 k-points, light settings) to 12 s (847 k-points) on 4 vCPUs (AMD EPYC), summing to 42 s.", "r²SCAN relaxation (6 atoms, 375 k-points, 5 steps): 13 s on 4 vCPUs (AMD EPYC).", "r²SCAN single point with band energies (6 atoms, 450 k-points, bands at 202 k-points): 19 s on 4 vCPUs (AMD EPYC).", "Together these used 6.1 vCPU-minutes."]}}